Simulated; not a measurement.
{"formula": "PrP5", "space_group": "P2_1/m", "property": "dielectric response", "method": {"name": "r²SCAN perturbation theory, at 0 K", "program": "our DFT code", "known_error": "In our tests against measurements, in r²SCAN, electronic permittivities of main-group and closed-shell compounds were typically 4% too high (65 crystals), and static ones under 20 were 4% off (85, mostly measured at room temperature), but no tested crystal had 4f in the core without being an oxide."}, "notes": ["The indices and the reflectance, at normal incidence, hold well below the gap and above the vibrations, and the polarisability is by Clausius and Mossotti's relation. A single permittivity is a mean over directions, and the single index and the reflectance follow from the mean electronic permittivity. The principal indices are listed lowest first, and the birefringence is their spread.", "Tensors have x along a and y in the plane of a and b, and a Born tensor is that of the atom at its site's listed position, with a row for each direction of the field. An element's sites are numbered in the structure's order.", "The listed frequencies are harmonic, at Γ and transverse, with each degenerate set given once. Stability away from Γ wasn't calculated.", "The remaining notes are on the crystal's structure and ground state.", "Pr is calculated as trivalent, with its 4f electrons held in the core, so their moment and levels are left out. Its PAW file is pslibrary's, regenerated with an added f projector that was set by agreement with VASP."], "caution": "Some of these results are doubtful; see the notes after them.", "values": {"static_permittivity": 13.5, "electronic_permittivity": 11.1, "ionic_permittivity": 2.37, "refractive_index": 3.33, "principal_refractive_indices": [3.217, 3.337, 3.44], "birefringence": 0.223, "reflectance_below_the_gap": 0.29, "electronic_polarisability_Å3_per_formula_unit": 24.2, "static_permittivity_tensor": [[14.9, 0, -0.5], [0, 13.0, 0], [-0.5, 0, 12.6]], "electronic_permittivity_tensor": [[10.9, 0, -0.7], [0, 11.1, 0], [-0.7, 0, 11.3]], "born_charges_e": [{"site": "Pr", "mean": 2.97, "tensor": [[3.67, 0, 0.12], [0, 2.83, 0], [0.33, 0, 2.4]]}, {"site": "P1", "mean": -1.17, "tensor": [[-1.37, 0, 0.05], [0, -0.99, 0], [0.61, 0, -1.16]]}, {"site": "P2", "mean": -1.23, "tensor": [[-1.09, -0.29, 0.7], [-0.22, -1.52, -0.35], [0.38, -0.06, -1.09]]}, {"site": "P3", "mean": 0.34, "tensor": [[-0.06, 0.6, -0.79], [0.68, 0.6, 0.26], [-0.85, 0.03, 0.47]]}], "infrared_active_frequencies_cm-1": [101, 120, 126, 136, 148, 178, 207, 217, 229, 254, 273, 412, 422, 468, 469], "permittivity_that_each_adds": [0.03, 0.0, 0.66, 0.61, 0.03, 0.17, 0.04, 0.01, 0.47, 0.03, 0.1, 0.06, 0.0, 0.01, 0.15], "other_optical_frequencies_cm-1": [78, 93, 127, 138, 198, 221, 250, 267, 291, 304, 394, 432, 438, 445, 457, 462, 474, 500], "highest_polar_longitudinal_frequency_cm-1": 478}, "structure": {"cell": {"a": 5.089, "b": 9.616, "c": 5.498, "beta": 102.16}, "sites": [["Pr", "2e", 0.0092, 0.25, 0.3495], ["P", "2e", 0.2954, 0.25, 0.9026], ["P", "4f", 0.2964, 0.5305, 0.4009], ["P", "4f", 0.3862, 0.5897, 0.0489]], "relaxed_in": "r²SCAN", "starting_structure": "a calculated one from the Materials Project"}, "ground_state": {"method": "r²SCAN", "program": "our DFT code", "energy_above_hull_meV_per_atom": 0, "magnetic_order_without_4f_moments": "none"}, "notes_on_the_results": {"notes": ["The k-mesh may be coarse for the vibrations. It wasn't refined further, since a small error in their forces would change the static permittivity by under 4%.", "The least direct gap is only 1.04 eV in r²SCAN, whose gaps are usually too narrow, so the electronic permittivity and the figures that grow with it may be too large. In our tests r²SCAN's ε∞ was 7% above measurement in GaAs, but 29% in Cu₂O, whose band edge has d states.", "Of the 2.37 that the ions add to the mean permittivity, 0.66 comes from the vibration at 126 cm⁻¹ (kinetic energy 65% P and 35% Pr), 0.61 from that at 136 cm⁻¹ (67% P and 33% Pr) and 0.47 from that at 229 cm⁻¹ (80% P and 20% Pr). The polar vibrations' mean frequency, weighted by what each adds and taken over inverse squares, is 157 cm⁻¹.", "The lowest optical vibration's kinetic energy is 95% Pr, and the highest one's 100% P.", "With so narrow a gap the electronic permittivity can be far off.", "The structure's symmetry forbids piezoelectricity.", "The remaining notes are on the crystal's structure and ground state.", "In r²SCAN, a gap as narrow as this crystal's is often half the real one, or less."]}, "run_times": {"this_property": ["Our DFT code, r²SCAN DFPT Γ-point phonons, permittivity and Born charges with their ground state (12 atoms, 84 k-points, 128-point k-mesh for the field's response in a reduced basis, 1,536-point k-mesh for the sum of the electric susceptibility): 11 min on 4 vCPUs (Intel Xeon 6975P-C)."]}}